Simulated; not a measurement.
{"formula": "YSc2SnB", "space_group": "P4/mmm", "property": "Mössbauer parameters", "of": {"nucleus": "119Sn"}, "method": {"name": "r²SCAN", "program": "dft", "known_error": "In our tests its isomer shifts missed 27 measured ones by 0.12 mm/s on average, and its splittings were typically a quarter off, and too large for tin(II)."}, "notes": ["The parameters are for atoms at rest. Velocities are for the γ ray of 23.87 keV. The splitting has the sign of eQVzz, for the excited level's tabulated quadrupole moment Q of −132 mb (Stone, IAEA, INDC(NDS)-0833, 2021).", "The isomer shift is against CaSnO₃ or SnO₂, from the density at the nucleus by a straight line that is fitted to the measured shifts of 27 sites. How well it ranks similar crystals hasn't been tested.", "Spin–orbit coupling is left out, which can move the gradients at and beside Sn. In our tests it moved some heavy elements' by next to nothing, and Bi's in Bi₂Se₃ by over half."], "values": {"sites": {"Sn": {"isomer_shift_mm_per_s": 1.69, "quadrupole_splitting_mm_per_s": -0.51, "Vzz_1e21_V_per_m2": 6.18, "asymmetry": 0, "Vzz_axis": "along c"}}}, "structure": {"cell": {"a": 4.698, "c": 4.954}, "sites": [["Y", "1a", 0, 0, 0], ["Sc", "2e", 0, 0.5, 0.5], ["Sn", "1c", 0.5, 0.5, 0], ["B", "1b", 0, 0, 0.5]], "relaxed_in": "r²SCAN", "starting_structure": "a calculated one from the Alexandria database"}, "ground_state": {"method": "r²SCAN", "program": "dft", "energy_above_hull_meV_per_atom": 89, "magnetic_order": "none"}, "notes_on_the_results": {"notes": ["By Löwdin's projections, Sn's valence shell holds 1.43 s and 3.45 p electrons, of which the p orbital along the axis of Vzz holds 1.15 electrons, and the two across it 1.15 each on average. These counts move charge from anions to cations, so they compare only between sites with like neighbours, and to about 0.03 electron. In our tests an imbalance of under 0.2 electron followed the gradient poorly. In a few test crystals an s electron was worth about +3.6 mm/s of shift, and a p electron −0.4."]}, "run_times": {"this_property": ["r²SCAN single point with electric field gradients, 2 runs (5 atoms): 14 s (1,694 k-points) and 20 s (3,564 k-points) on 4 vCPUs (AMD EPYC).", "r²SCAN single point (5 atoms, 810 k-points): 16 s on 4 vCPUs (Intel Xeon).", "Together these used 3.3 vCPU-minutes."]}}